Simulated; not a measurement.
{"formula": "Zr5Sn3N", "space_group": "P6_3/mcm", "property": "phonon-limited electrical resistivity", "method": {"name": "Harmonic phonons and their coupling to the electrons by linear response in PBEsol, with spin–orbit coupling, and then the Boltzmann equation, whose result our own script scales to the converged plasma energy", "program": "dft", "known_error": "In our tests on 16 heavy metals it gave 0.6 to 1.3 times the measured resistivities, and typically 0.85 times."}, "notes": ["The mesh of phonons stands for a supercell 11 Å wide. The electrons' smearing of 0.4 eV, with which the phonons were calculated, can hide a weak charge-density wave. For the sums over the Fermi surface, the phonons and their coupling were interpolated onto a much denser mesh.", "The resistivity that is given without an axis is the inverse of the conductivity's mean over directions, the mean free path is a mean too, and the plasma energy a root mean square.", "In our tests on 19 superconductors, which were without spin–orbit coupling, λ in PBEsol missed the value inferred from experiment by a factor of 1.4 on average.", "It's in PBEsol since we don't run r²SCAN's linear response with spin–orbit coupling."], "caution": "Some of these results are doubtful; see the notes after them.", "values": {"resistivity_300K_microohm_cm": 69, "resistivity_by_axis_300K_microohm_cm": {"a": 93, "c": 45}, "resistivity_rise_300K_percent_per_K": 0.37, "resistivity_77K_microohm_cm": 11, "resistivity_of_8nm_wire_along_best_of_three_axes_300K_microohm_cm": 56, "current_weighted_mean_free_path_300K_nm": 4.1, "drude_lifetime_300K_fs": 12, "electronic_thermal_conductivity_by_wiedemann_franz_300K_W_per_m_K": 11, "plasma_energy_eV": 2.5, "plasma_energy_by_axis_eV": {"a": 2.2, "c": 3.0}, "root_mean_square_fermi_speed_1e6_m_per_s": 0.29, "states_of_both_spins_at_fermi_level_per_eV_per_atom": 0.52, "electron_phonon_coupling_lambda": 0.36, "transport_electron_phonon_coupling": 0.38, "phonon_energy_below_which_half_of_the_transport_coupling_lies_meV": 15, "phonon_energy_below_which_half_of_the_resistivity_at_77K_lies_meV": 13}, "structure": {"cell": {"a": 8.451, "c": 5.781}, "sites": [["Zr", "4d", "1/3", "2/3", 0], ["Zr", "6g", 0.2205, 0, 0.25], ["Sn", "6g", 0.5946, 0, 0.25], ["N", "2b", 0, 0, 0]], "relaxed_in": "r²SCAN", "starting_structure": "a calculated one from the Materials Project"}, "ground_state": {"method": "r²SCAN", "program": "dft", "energy_above_hull_meV_per_atom": 0, "magnetic_order": "none"}, "notes_on_the_results": {"notes": ["The values aren't for the structure given, but for the one to which it relaxes again in PBEsol without spin–orbit coupling, where its volume is 2.7% smaller.", "In μΩ cm, the resistivity is 1207 times the transport coupling, λ_tr, over the square of the plasma energy in eV, times 0.94 for how fully 300 K excites the phonons, and times 0.98 for the rest: the current favours the states that scatter least, and the bands change within kT of the Fermi level. The rise with temperature and the value at 77 K are by Ziman's formula, which at 77 K lay 10 to 80% above the full Boltzmann equation in our tests.", "The wire is a square one along c, the best of three directions at right angles, whose walls scatter every electron diffusely. Wires in other directions may differ: in our two tests on cubic metals, they gave up to 7% more in NiAl, and about twice as much in ReO₃.", "The mean free path isn't scaled to the converged plasma energy, and its convergence with the mesh for the Fermi surface wasn't checked. With an eighth of the points on the mesh for the Fermi surface, the resistivity comes out 1% higher, and changes by up to 3% along single directions, and the wire's differs by 2%. The full mesh's density of states is within 3% of the converged one. The phonons' own mesh wasn't refined."]}, "run_times": {"this_property": ["PBEsol single point, 2 runs (18 atoms): 7 s (36 k-points) and 25 s (324 k-points) on 4 vCPUs (Intel Xeon).", "PBEsol relaxation (18 atoms, 175 k-points, 5 steps): 11 s on 16 vCPUs (AMD EPYC).", "PBEsol+SOC DFPT electron–phonon coupling with its ground state, Boltzmann resistivity and Eliashberg equations (18 atoms, 6×6×6 k-mesh, 2×2×2 q-mesh, 14×14×14 fine k- and q-mesh): 2.0 h on 60 vCPUs (Intel Xeon).", "Together these used 118 vCPU-hours."]}}